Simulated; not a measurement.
{"material": "amorphous La₅₄Si₄₆ oxynitride with 23% N", "family": "amorphous high-κ oxides", "design": {"base": "La", "second": "Si", "second_percent": 46, "third": null, "third_percent": 0, "fourth": null, "fourth_percent": 0, "nitrogen": 23}, "nominal_atomic_percent": {"La": 21.16, "N": 13.99, "O": 46.82, "Si": 18.03}, "method": "One cell of this glass, which learned potentials quenched from the melt and DFT then relaxed. One cell's values scatter about the glass's. Springs kept the hot anions from pairing. So fast a quench leaves more disorder than a real glass has, and the composition may really crystallise or unmix. VASP then calculated the cells in r²SCAN+rVV10 at one k-point, without spin. A cell counts as relaxed if no force is over 0.15 eV/Å. A learned potential proposes how the ions follow a strain or a field, and directions in which it slides are pinned. That can leave one cell's modulus a fifth too high. The moduli are Voigt's averages, an upper bound. Neighbours are counted within 1.32 times the cation's usual distance to its three nearest anions, and their means are over the cations. The mean bond length averages each kind of bond's median. The formation energy is from the elements' crystals and molecules, whose runs had their own cutoff and k-meshes, with no correction. The electrons' responses are plain r²SCAN's. The spectrum is of independent electrons on a finer mesh, with the empty bands raised by HSE06's shift. Tauc's line is fitted where α is 30,000 to 200,000 per cm, and no gap is given where it ends well below the cells' lowest transitions. The index is at 633 nm, from ε∞ in a finite field, with that spectrum's dispersion.", "check_against_measurements": {"summary": "Against measurements on dense films and bulk glasses of oxides and oxynitrides, this method's mean error, and its root-mean-square error in a change, were: density 1% low and 5% (45 cases); Young's modulus 18% low and 21% (29 cases); index 1% high and 3% (34 cases); dielectric constant κ 3% low and 37% (76 cases); Tauc gap 13% low and 23% (31 cases, and 1 with no value). Over amorphous materials of all sorts, they were 1% high and 2% for 50 bond lengths, and 1% high and 13% for 53 coordination numbers. No formation energy or thermal conductivity was compared.", "properties": {"density": {"bar": "met", "least_change_taken_as_resolved": "12%"}, "Young's modulus": {"bar": "missed, with an error in a change of 21% (23% among films), against a bar of 11% and 64% for predicting no change", "least_change_taken_as_resolved": "26%"}, "refractive index": {"bar": "missed, with an error in a change of 4.1% among films, against a bar of 3.5% and 19% for predicting no change", "least_change_taken_as_resolved": "7%"}, "dielectric constant κ": {"bar": "missed, with an error in a change of 37% (45% among films), against a bar of 15% and 90% for predicting no change", "least_change_taken_as_resolved": "57%"}, "Tauc gap": {"bar": "missed, with an error in a change of 23%, against a bar of 9% and 39% for predicting no change", "least_change_taken_as_resolved": "26%"}, "mean bond length": {"bar": "missed, with an error in a change of 2.7% among films, against a bar of 2% and 22% for predicting no change", "least_change_taken_as_resolved": "4%"}, "mean coordination number": {"bar": "missed, with an error in a change of 13% (15% among films), against a bar of 10% and 69% for predicting no change", "least_change_taken_as_resolved": "17%"}}}, "atoms_in_the_cell": {"La": 22, "N": 14, "O": 48, "Si": 18}, "density_g_per_cm3": 5.025, "youngs_modulus_gpa": 89.447, "mean_coordination": 5.55, "mean_bond_length_angstrom": 2.246, "formation_energy_ev_per_atom": -2.996, "bulk_modulus_gpa": 85.53, "shear_modulus_gpa": 33.736, "failures": [], "structure_from_the_learned_potential": {"cubic_cell_side_angstrom": 11.507, "positions_angstrom": {"La": [[6.576, 3.382, 8.405], [2.882, 6.973, 7.071], [4.088, 1.167, 10.244], [2.808, 8.296, 2.737], [5.116, 0.139, 2.71], [8.141, 0.562, 6.59], [0.316, 5.88, 4.545], [0.099, 9.709, 5.356], [8.908, 0.351, 2.36], [6.529, 9.0, 0.337], [8.798, 5.62, 1.937], [6.599, 3.033, 0.561], [8.166, 7.298, 8.256], [1.535, 6.594, 10.697], [0.682, 0.175, 0.399], [3.036, 3.22, 1.762], [6.737, 3.438, 4.291], [1.559, 11.094, 8.436], [5.152, 10.006, 7.806], [3.618, 2.185, 6.516], [7.243, 8.798, 4.224], [11.463, 4.135, 7.878]], "N": [[0.801, 2.993, 0.765], [10.887, 3.047, 5.662], [4.213, 3.169, 8.581], [10.837, 2.85, 9.856], [10.283, 9.101, 7.869], [2.5, 10.752, 10.638], [6.498, 4.77, 2.141], [0.406, 8.208, 3.409], [3.936, 5.944, 9.507], [5.276, 5.574, 5.155], [9.44, 3.547, 0.741], [2.791, 9.577, 6.545], [1.7, 4.32, 9.75], [8.102, 2.129, 10.13]], "O": [[3.697, 0.344, 8.056], [4.083, 5.93, 2.57], [6.425, 2.257, 6.303], [4.205, 0.211, 5.188], [10.63, 2.493, 2.946], [4.728, 9.398, 10.203], [1.364, 1.334, 4.772], [10.937, 7.197, 11.346], [9.207, 9.053, 10.338], [6.412, 4.819, 10.32], [7.505, 7.233, 5.929], [3.898, 3.704, 11.175], [3.556, 3.836, 4.09], [5.235, 6.608, 0.346], [6.426, 0.572, 8.766], [11.249, 10.701, 9.906], [6.978, 10.274, 6.23], [7.077, 10.36, 2.473], [2.674, 8.248, 0.326], [1.285, 1.911, 7.248], [4.437, 9.337, 4.203], [11.248, 4.95, 2.37], [9.65, 9.823, 3.913], [6.238, 7.524, 2.466], [0.119, 11.407, 2.816], [5.206, 7.624, 7.021], [6.914, 1.764, 2.603], [0.227, 7.571, 6.264], [10.121, 9.219, 1.382], [8.956, 4.243, 4.127], [2.68, 6.474, 4.505], [2.17, 10.479, 4.053], [9.325, 7.405, 3.306], [1.499, 5.174, 6.562], [2.507, 0.965, 2.373], [6.789, 5.474, 7.461], [7.164, 11.253, 11.215], [8.794, 1.644, 4.553], [9.931, 0.963, 0.277], [10.362, 6.368, 8.201], [6.452, 7.397, 9.736], [1.758, 1.639, 10.235], [4.686, 1.679, 1.045], [10.914, 0.316, 6.33], [4.293, 9.936, 1.202], [1.144, 7.725, 8.686], [8.382, 7.426, 0.504], [8.78, 11.164, 8.954]], "Si": [[9.963, 10.046, 9.244], [7.632, 0.51, 9.883], [11.253, 7.693, 7.829], [3.466, 4.276, 9.657], [10.937, 3.508, 1.637], [9.744, 8.188, 0.131], [9.615, 2.393, 10.943], [3.919, 5.423, 4.199], [3.465, 10.261, 5.165], [10.344, 8.625, 2.954], [3.49, 9.589, 11.269], [6.106, 6.443, 6.318], [9.844, 2.893, 4.353], [5.476, 6.168, 10.25], [5.604, 6.149, 1.887], [0.277, 1.65, 5.994], [1.493, 0.386, 3.458], [0.887, 3.008, 10.532]]}}, "structure_relaxed_by_dft": {"cubic_cell_side_angstrom": 11.436, "positions_angstrom": {"La": [[6.611, 3.379, 8.335], [2.862, 6.787, 7.102], [4.113, 1.16, 10.134], [3.031, 8.258, 2.835], [5.0, 0.262, 2.761], [8.27, 0.427, 6.501], [0.129, 5.991, 4.21], [0.229, 9.61, 5.406], [8.819, 0.329, 2.251], [6.376, 9.046, 0.39], [8.841, 5.603, 1.702], [6.472, 3.102, 0.555], [7.91, 7.524, 7.861], [1.361, 6.476, 10.866], [0.676, 0.165, 0.433], [2.939, 3.227, 1.695], [6.938, 3.5, 4.285], [1.526, 11.112, 8.413], [5.071, 9.916, 7.829], [3.336, 2.565, 6.464], [7.054, 8.768, 4.238], [0.013, 4.281, 7.808]], "N": [[0.824, 2.845, 0.649], [10.776, 3.022, 5.741], [4.244, 3.188, 8.548], [10.754, 2.925, 9.719], [10.294, 9.055, 7.774], [2.452, 10.725, 10.619], [6.549, 4.868, 2.152], [0.523, 8.231, 3.374], [3.958, 5.979, 9.415], [5.006, 5.135, 5.227], [9.447, 3.459, 0.784], [2.669, 9.591, 6.497], [1.738, 4.329, 9.733], [8.021, 2.151, 10.087]], "O": [[3.689, 0.309, 8.037], [3.958, 5.669, 2.522], [6.903, 2.25, 6.283], [4.094, 0.436, 5.194], [10.954, 2.627, 2.982], [4.635, 9.368, 10.186], [1.257, 1.195, 4.879], [10.596, 6.998, 11.376], [9.1, 8.948, 10.222], [6.462, 4.885, 10.25], [7.3, 6.803, 5.374], [3.988, 3.777, 11.129], [3.106, 3.717, 4.042], [5.238, 6.629, 0.342], [6.38, 0.483, 8.786], [11.213, 10.499, 9.923], [7.158, 9.818, 6.5], [6.969, 10.355, 2.509], [2.602, 8.184, 0.387], [1.2, 1.924, 7.318], [4.551, 9.485, 4.349], [11.421, 5.022, 2.029], [9.554, 9.693, 3.912], [5.706, 7.588, 2.602], [0.059, 11.317, 2.834], [5.186, 7.494, 6.768], [6.811, 1.85, 2.642], [0.258, 7.338, 6.241], [10.137, 9.237, 1.344], [9.177, 4.298, 3.951], [2.61, 6.419, 4.497], [2.232, 10.444, 3.979], [9.564, 7.217, 3.212], [1.978, 4.74, 6.722], [2.431, 1.039, 2.414], [6.755, 5.447, 7.352], [7.247, 11.182, 11.223], [8.929, 1.623, 4.338], [9.89, 0.94, 0.177], [9.975, 6.333, 7.975], [6.426, 7.471, 9.598], [1.75, 1.605, 10.034], [4.634, 1.672, 1.017], [10.778, 0.268, 6.43], [4.189, 9.916, 1.266], [0.938, 7.283, 8.717], [8.181, 7.625, 0.743], [8.809, 11.135, 8.907]], "Si": [[9.928, 9.942, 9.18], [7.634, 0.508, 9.851], [11.064, 7.538, 7.762], [3.501, 4.32, 9.609], [10.996, 3.485, 1.553], [9.574, 8.2, 0.163], [9.568, 2.399, 10.834], [3.697, 5.222, 4.182], [3.435, 10.37, 5.203], [10.368, 8.624, 2.923], [3.388, 9.542, 11.26], [5.965, 6.195, 6.114], [9.968, 2.895, 4.279], [5.493, 6.216, 10.155], [5.483, 6.127, 1.906], [0.192, 1.618, 6.08], [1.428, 0.395, 3.474], [0.9, 2.966, 10.367]]}}, "run_times": ["melt and quench on the learned potential PET-MAD-S 1.6 (with VASP's single points, to correct its pressure), 6 runs (97 to 102 atoms): 6,552 to 9,487 s each on 4 vCPUs (AMD EPYC).", "r²SCAN+rVV10 relaxation in VASP, 6 runs (97 to 102 atoms): 438 to 2,401 s each on 16 vCPUs (AMD EPYC, Intel Xeon).", "r²SCAN response to a field in VASP, 4 runs (97 to 102 atoms): 2,039 to 3,754 s each on 16 vCPUs (AMD EPYC).", "r²SCAN+rVV10 force constants in VASP, 4 runs (97 to 102 atoms): 909 to 1,262 s each on 16 vCPUs (AMD EPYC).", "r²SCAN+rVV10 elastic constants in VASP, 6 runs (97 to 102 atoms): 1,062 to 1,956 s each on 16 vCPUs (AMD EPYC, Intel Xeon).", "HSE06 levels in VASP, 4 runs (97 to 102 atoms): 428 to 556 s each on 16 vCPUs (AMD EPYC).", "r²SCAN optical spectrum in VASP, 4 runs (97 to 102 atoms): 970 to 1,294 s each on 16 vCPUs (AMD EPYC, Intel Xeon)."]}